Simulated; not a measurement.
{"formula": "CaNiO3", "space_group": "P6_3/mmc", "property": "Bader charges", "method": {"name": "r²SCAN+U (U = 2.4 eV on Ni), with Bader's analysis of the density", "program": "our DFT code", "known_error": "In our tests on over 100 crystals, our DFT code's and VASP's mean charges of an element differed by 0.01 e in the median, and by about 0.3 e at most, in perchlorates, where our DFT code's match a calculation with all the electrons."}, "notes": ["A Bader charge is not an oxidation state: in a salt it's usually smaller, and in an alloy it also counts how the atoms share the space.", "Our own script averages the atoms' charges, and gives any maximum of the density on a bond between two like atoms of a non-metal or metalloid to those atoms.", "The remaining notes are on the crystal's structure and ground state.", "In a compound of low-spin Fe, Co or Ni without moments, the gap in r²SCAN+U can be too wide as well as too narrow."], "structure": {"cell": {"a": 5.165, "c": 4.72}, "sites": [["Ca", "2c", "1/3", "2/3", 0.25], ["Ni", "2a", 0, 0, 0], ["O", "6h", 0.8406, 0.6812, 0.25]], "relaxed_in": "r²SCAN+U (U = 2.4 eV on Ni)", "starting_structure": "a calculated one from the Alexandria database"}, "values": {"mean_charges_e": {"Ca": 1.67, "Ni": 1.47, "O": -1.05}, "mean_basin_volumes_Å3": {"Ca": 12.2, "Ni": 6.4, "O": 12.0}}, "ground_state": {"method": "r²SCAN+U", "program": "our DFT code", "energy_above_hull_meV_per_atom": 82, "magnetic_order": "none"}, "notes_on_the_results": {"notes": ["The remaining notes are on the crystal's structure and ground state.", "Another structure of this formula, one from our own calculations in space group P6_322, lies 71 meV per atom below the crystal."]}, "run_times": {"this_property": ["Our DFT code, r²SCAN+U single point with Bader charges (10 atoms, 392 k-points): 13 s on 4 vCPUs (AMD EPYC)."]}}